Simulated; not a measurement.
{"formula": "YNb2Fe9", "space_group": "R-3m", "property": "relaxed structure and formation energy", "method": {"name": "r²SCAN", "program": "dft", "known_error": "On magnetic metals in our tests, it missed measured formation enthalpies by 0.08 eV per atom and volumes by 2% on average. Its competing phases and elements may have used any of our builds. Put on one zero, their energies agreed within 0.13 meV per atom in nine of ten, but about one magnetic run in fifty ended in another state."}, "notes": ["A learned potential took the relaxation's first steps, and DFT finished it. No distortion of lower symmetry was looked for, except any that an order of spins or orbitals brings, so the crystal may be unstable against one.", "The hull is built from a list of measured and predicted phases of these elements, in the same method. Most of those were relaxed by a learned potential and then loosely by DFT, which in a few left the potential's cell as it was.", "In our tests the cohesive energies of 22 transition metals missed by 0.4 eV per atom on average, and a compound carries its elements' errors in proportion.", "The states at the Fermi level are averaged over about 0.1 eV.", "A label such as Fe1 counts that element's sites, in the structure's order.", "The formation energy is relative to hcp Y (ferromagnetic in r²SCAN, unlike the real metal; the moments lower that metal by about 40 meV per Y atom), bcc Nb and ferromagnetic bcc Fe.", "Our list of phases has no other structure of this formula, so none was compared.", "r²SCAN puts the magnetic metals Cr, Fe and Co too low in energy beside many of their compounds, so one that has been made can seem unstable, most of all where that element is among its competing phases. In our tests, the formation energies of CoSb, Co₂P, Zr₂Co, HfCo₂, FeGe, FeSi and Cr₃Si lay about 0.1 to 0.2 eV per atom above measured ones, but those of Pt's alloys with Cr or Fe (CrPt₃, FePt, FePt₃ and Fe₃Pt) lay about as far below.", "r²SCAN can give a metal moments that are too large, or that the real one lacks, and can choose the wrong order."], "structure": {"cell": {"a": 4.954, "c": 23.734}, "sites": [["Y", "3a", 0, 0, 0], ["Nb", "6c", 0, 0, 0.1443], ["Fe", "3b", 0, 0, 0.5], ["Fe", "6c", 0, 0, 0.3332], ["Fe", "18h", 0.1655, 0.8345, 0.2477]], "relaxed_in": "r²SCAN", "before_relaxation": {"source": "a calculated one from the Alexandria database", "space_group": "R-3m", "cell": {"a": 4.918, "c": 23.574}, "sites": [["Y", "3a", 0, 0, 0], ["Nb", "6c", 0, 0, 0.1438], ["Fe", "3b", 0, 0, 0.5], ["Fe", "6c", 0, 0, 0.3333], ["Fe", "18h", 0.165, 0.835, 0.247]]}}, "values": {"formation_energy_eV_per_atom": -0.015, "energy_above_hull_meV_per_atom": 7, "cohesive_energy_eV_per_atom": 4.93, "band_gap_eV": 0.0, "states_at_fermi_level_per_eV_per_atom": 0.59, "unenhanced_sommerfeld_coefficient_mJ_per_K2_per_mol_of_atoms": 1.39, "density_g_per_cm3": 7.68, "volume_Å3_per_atom": 14.01, "magnetic_order": "ferrimagnetic", "kind_of_order_is_decided_in_this_method": true, "net_moment_μB_per_formula_unit": 18.23, "dimensions_of_bonding": 3, "is_polar": false, "nearest_neighbours_Å": {"Fe–Fe": 2.4, "Nb–Fe": 2.84, "Y–Fe": 2.86}, "neighbours": {"Y": "18 Fe (6 at 2.86 and 12 at 3.20 Å) and 2 Nb at 3.42 Å", "Nb": "12 Fe (9 at 2.84 and 3 at 2.91 Å), 3 Nb at 3.05 Å and 1 Y at 3.42 Å", "Fe1": "6 Fe at 2.40 Å and 6 Nb at 2.91 Å [icosahedron]", "Fe2": "9 Fe (3 at 2.48, 3 at 2.49 and 3 at 2.86 Å) and 3 Y at 2.86 Å", "Fe3": "7 Fe at 2.40 to 2.49 Å, 3 Nb at 2.84 Å and 2 Y at 3.20 Å [icosahedron]"}, "lowest_mixture_of_other_formulas": [{"formula": "Y6Fe23", "space_group": "Fm-3m", "share_of_atoms": 0.403, "formation_energy_eV_per_atom": -0.017, "structure_is_from": "the Materials Project"}, {"formula": "NbFe5", "space_group": "F-43m", "share_of_atoms": 0.37, "formation_energy_eV_per_atom": -0.019, "structure_is_from": "Alexandria"}, {"formula": "Nb6Fe7", "space_group": "R-3m", "share_of_atoms": 0.228, "formation_energy_eV_per_atom": -0.033, "structure_is_from": "the Materials Project"}], "energy_above_that_mixture_meV_per_atom": 7}, "notes_on_the_results": {"notes": ["The relaxed crystal is itself among the listed phases, one from Alexandria."]}, "run_times": {"relaxation_and_ground_state": ["The learned potential PET-OMat, first guess at the structure, which DFT may not use (12 atoms): 7 s on 4 vCPUs (Intel Xeon).", "r²SCAN single point, 4 runs (spin-polarised): from 26 s (12 atoms, 64 k-points) to 82 s (12 atoms, 256 k-points, light settings) on 4 vCPUs, summing to 3.4 min.", "r²SCAN single point, 3 runs (spin-polarised, light settings): from 1.7 min (12 atoms, 256 k-points) to 5.6 min (24 atoms, 128 k-points) on 16 vCPUs (AMD EPYC), summing to 9.5 min.", "r²SCAN relaxation (12 atoms, 256 k-points, spin-polarised, 7 steps): 53 s on 4 vCPUs (Intel Xeon 6975P-C).", "r²SCAN relaxation, 2 runs (spin-polarised): 13 s (12 atoms, 256 k-points, 7 steps) and 24 s (24 atoms, 128 k-points, 5 steps) on 16 vCPUs (AMD EPYC).", "r²SCAN single point, 13 runs (light settings): from 10 s to 59 s (both of those: 12 atoms, 256 k-points, spin-polarised) on 4 vCPUs, summing to 7.4 min.", "r²SCAN single point, 4 runs (spin-polarised): from 11 s (12 atoms, 500 k-points) to 55 s (24 atoms, 338 k-points) on 16 vCPUs, summing to 1.7 min.", "r²SCAN single point, with its SCF unconverged, 2 runs (spin-polarised, light settings): 4.0 min (12 atoms, 256 k-points) and 5.3 min (24 atoms, 128 k-points) on 4 vCPUs (Intel Xeon).", "r²SCAN single point with band energies (12 atoms, 500 k-points, bands at 150 k-points, spin-polarised): 4 s on one H100 GPU.", "Together these used 4.6 vCPU-hours and 4 s of an H100."]}}